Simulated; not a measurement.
{"formula": "BP", "space_group": "F-43m", "property": "the elastic constants, and the bulk, shear and Young's moduli, in a hybrid", "method": {"name": "small strains in a hybrid, starting from the crystal as relaxed in PBE0", "program": "dft", "run_in": "PBE0", "as_run": ["The DFT code strained the relaxed crystal in PBE0. Its stresses are corrected for a coarse k-mesh by runs of r²SCAN."], "in_general": "The crystal is strained slightly along each independent direction, in the hybrid that relaxed it and its own magnetic order. Each cell's atoms are relaxed on a coarse k-mesh, and r²SCAN's change of stress on a fine one corrects for that, except in a magnetic or correlated insulator, or where a strain nearly closes r²SCAN's gap. The moduli are Hill's means at 0 K. The DFT code relaxes the crystal and each strained cell's atoms, and gives the stresses. Our own scripts combine them and fit the constants."}, "notes": ["The DFT code strained the relaxed crystal in PBE0. Its stresses are corrected for a coarse k-mesh by runs of r²SCAN."], "structure": {"cell": {"a": 4.524}, "sites": [["B", "4a", 0, 0, 0], ["P", "4c", 0.25, 0.25, 0.25]], "relaxed_in": "PBE0", "starting_structure": "a measured one from the Crystallography Open Database"}, "values": {"bulk_modulus_in_GPa": 175, "shear_modulus_in_GPa": 176, "Young's_modulus_in_GPa": 395}, "notes_on_the_results": {"notes": ["Elastic constants in GPa (atoms relaxed under strains of about 1%): C₁₁ = 368, C₁₂ = 78.5, C₄₄ = 201.", "A polycrystal, by Hill's mean: bulk modulus 175 GPa, shear modulus 176 GPa, Young's modulus 395 GPa, Poisson's ratio 0.12.", "Held at the hybrid's lattice and not its own, and with its atoms relaxed, r²SCAN gives a bulk modulus of 175 GPa and a shear modulus of 176 GPa."]}, "run_times": {"this_calculation": ["r²SCAN relaxation in a fixed cell for the elastic constants, 3 runs (2 atoms, 9×9×9 k-mesh): from 3 s (1 step) to 8 s (3 steps) on 4 vCPUs (AMD EPYC), summing to 18 s.", "PBE0 relaxation in a fixed cell for the elastic constants, 2 runs (2 atoms, 6×6×6 k-mesh): 11 s (2 steps) and 12 s (3 steps) on 16 vCPUs (AMD EPYC).", "r²SCAN single point for the elastic constants, 4 runs (2 atoms): from 2 s (6×6×6 k-mesh) to 3 s (9×9×9 k-mesh) on 4 vCPUs, summing to 10 s.", "Together these used 8.0 vCPU-minutes."]}}